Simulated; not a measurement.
{"material": "amorphous SiO₂/largely crystalline HfO₂ with an oxide layer of 50% Al and 50% Sc", "family": "dipole layers between amorphous silica and largely crystalline hafnia", "design": {"dopant": "Sc", "codopant": "Al", "share": 50}, "added_cations_1e14_per_cm2": {"Al": 3.63, "Sc": 3.63}, "method": "Learned potentials made this structure. NEP89 quenched the two films, and PET-MAD relaxed them, and then, with every mass set to 25 u, melted the middle of the stack at 5000 K, held it at 3200 K for 4.5 ps, cooled it to 1400 K in 9 ps and then to 100 K, and relaxed it. r²SCAN at 500 eV (PAW, Γ point, dipole correction) then relaxed it for up to 12 steps, towards 0.12 eV/Å. Atoms tagged 0 stayed where the potentials put them, and those tagged 2 moved as one body. The undoped stacks' and crystalline oxides' values were calculated beforehand in the DFT code, with the same PAW files. A threshold shift is the vacuum step of a blank, which is the same stack with a layer of HfO₂, less this stack's.", "check_against_measurements": "This method missed its check: for six elements, differences between mean shifts were 0.32 V off, where 0.25 was allowed and predicting no change gives 0.44. That supports a large change's direction, and not its size. The other quantities are unchecked. Measured with Al alone, in other stacks: +40 mV for each 10¹⁴/cm² (Suarez-Segovia et al., IEEE Electron Device Letters), and +0.12 V for 0.56 nm of its oxide (Zheng et al., IEEE Transactions on Electron Devices, 2022). Measured with Sc alone, in other stacks: −0.05 V for a whole film of its oxide, with fixed charge taken out (Adachi et al., ECS Transactions 11(4), 157, 2007).", "limits": "There is no silicon channel, gate metal or fixed charge, and the layer was put at the interface by hand. The potentials have no explicit long-range electrostatics. PET-MAD's energies favour large dipoles more than r²SCAN's do, so it probably exaggerates differences between layers. The slab's free faces can set its gap. The melt's height is fixed by an assumed volume for each oxide, which the added thickness mostly repeats.", "note": "This is one small glass. Its step scatters from glass to glass by 0.6 to 1.2 V, depending on the layer, so only the mean of many is a prediction. A state's shares are as the DFT code divides it among the atoms, and another division would give other shares.", "zero_of_the_shifts": "The blank only adds HfO₂ to HfO₂, which should shift nothing, yet its vacuum step lies 0.26 ± 0.05 V from that of the stack with no layer, for an unknown cause. So the zero of these shifts is unsure by about that much, and those from the blank were mostly more negative than the measured ones. This layer's mean shift is negative from the blank and positive from the stack with no layer, so the calculation doesn't show which way it moves a threshold.", "threshold_shift_of_all_cells_V": {"mean": -0.108, "standard_error": 0.071, "cells": 127, "mean_from_the_stack_with_no_layer": 0.156}, "r2SCAN": {"vacuum_step_hafnia_less_silica_eV": -3.022, "slab_gap_eV": 3.245, "highest_filled_state_shares": {"O": 0.94, "Si": 0.01, "Hf": 0.0, "Al": 0.05, "Sc": 0.0}, "lowest_empty_state_shares": {"O": 0.39, "Si": 0.0, "Hf": 0.61, "Al": 0.0, "Sc": 0.0}, "threshold_shift_V": 1.404, "largest_force_left_eV_per_angstrom": 0.105, "dopants": {"Al": {"effective_coordination_number": 3.9, "oxygen_bond_angstrom": 1.766, "share_of_its_oxygens_on_Si": 0.5, "share_of_its_oxygens_on_Hf": 0.29}, "Sc": {"effective_coordination_number": 4.45, "oxygen_bond_angstrom": 2.057, "share_of_its_oxygens_on_Si": 0.39, "share_of_its_oxygens_on_Hf": 0.61}}, "Si_O_Si_bridges": 41, "oxygens_on_one_Si": 14, "O_O_bonds": 0}, "structure_from_the_learned_potentials": {"cell_angstrom": [10.5, 10.5, 28.0], "elements": "O O O O Si O Si O O O O O Si O O Si Si Si O Si Si O O O Si O Si O O Si O O O Si O O O O O Si Si O O Si O O O O O Si Si O O O O O O Si Si O Si O O O Si Si O O Si O O Si O O Hf Hf O O O O O O O O O Hf Hf O Hf O Hf Hf Hf Hf O O Hf O Hf O O O O O O O O Hf Hf O Hf Hf Hf O O O Hf O O O O O O Hf O Hf O O O O O O Hf Hf O O O Hf O O O O Hf Hf O O O O O Al Al Al Sc O Sc O Sc O Sc O O O Al O", "tags": "10110000110111101011100100001110110111110001000101110100000011100101001011211212112221121211122221221211121222221122222121121111121221211112221211111111111111111111", "positions_angstrom": [[3.236, 6.955, 10.675], [8.443, 6.073, 7.559], [7.625, 4.588, 9.582], [4.362, 8.771, 9.262], [9.724, 2.888, 8.04], [2.887, 0.908, 7.745], [4.263, 3.494, 6.712], [10.034, 6.24, 5.549], [0.674, 9.139, 9.915], [9.247, 0.25, 11.129], [4.219, 4.968, 6.046], [9.369, 6.478, 10.086], [3.458, 1.749, 9.042], [5.542, 6.383, 9.651], [2.236, 6.002, 12.878], [7.697, 0.242, 5.57], [9.282, 1.901, 11.062], [8.454, 5.959, 5.926], [5.493, 9.342, 11.604], [1.666, 1.479, 11.699], [6.457, 6.293, 13.24], [3.634, 6.554, 7.907], [2.22, 6.694, 5.743], [2.068, 1.702, 18.559], [1.938, 1.7, 6.658], [7.77, 4.581, 5.336], [6.352, 8.117, 5.83], [4.83, 7.526, 5.685], [9.698, 8.268, 11.945], [5.241, 9.873, 10.056], [8.175, 2.58, 12.122], [3.028, 2.708, 5.956], [8.909, 8.813, 8.699], [8.839, 5.406, 8.973], [8.655, 2.882, 6.853], [9.23, 2.108, 9.426], [4.936, 6.384, 12.686], [2.729, 1.732, 12.849], [1.104, 10.41, 12.028], [6.14, 10.187, 12.853], [7.491, 9.409, 8.213], [9.236, 10.458, 5.126], [0.541, 7.594, 7.644], [2.512, 8.616, 14.487], [6.641, 9.567, 5.098], [3.904, 3.24, 8.305], [10.012, 4.357, 8.675], [6.751, 9.925, 9.514], [6.643, 8.289, 7.412], [4.185, 7.143, 9.346], [9.077, 6.75, 11.646], [3.206, 8.378, 13.039], [7.672, 0.173, 7.204], [2.867, 9.968, 15.326], [0.144, 10.117, 7.411], [0.609, 8.67, 5.243], [5.844, 3.1, 6.542], [0.024, 8.908, 8.492], [0.727, 7.261, 6.043], [7.322, 1.73, 5.018], [10.393, 9.612, 11.268], [0.246, 2.338, 11.704], [2.308, 1.813, 10.209], [1.306, 0.767, 5.486], [0.179, 10.134, 5.781], [3.428, 6.907, 12.288], [0.671, 2.4, 7.459], [9.762, 5.723, 12.702], [3.73, 6.478, 6.31], [7.495, 7.1, 5.284], [4.636, 0.852, 9.722], [7.357, 3.101, 5.924], [5.522, 8.171, 16.865], [4.955, 5.332, 15.649], [7.41, 7.204, 22.554], [1.065, 3.561, 18.828], [3.302, 2.283, 15.661], [8.558, 1.954, 22.982], [2.804, 4.121, 17.957], [8.884, 3.705, 21.169], [7.341, 1.584, 18.27], [10.359, 7.261, 17.269], [3.307, 5.45, 22.98], [0.91, 3.701, 20.976], [0.871, 8.953, 22.935], [0.663, 0.26, 18.826], [8.911, 2.229, 17.183], [8.559, 8.952, 22.982], [6.384, 3.636, 18.867], [6.158, 3.706, 20.969], [3.262, 5.618, 16.5], [3.605, 8.97, 17.119], [1.104, 7.383, 18.812], [7.41, 3.704, 22.556], [3.313, 8.957, 22.978], [6.117, 8.955, 22.923], [4.749, 8.956, 21.449], [3.179, 7.578, 15.599], [10.001, 8.954, 21.46], [3.312, 1.954, 22.978], [5.465, 3.314, 17.131], [3.629, 3.704, 21.161], [10.205, 8.922, 19.351], [10.435, 3.592, 17.19], [0.918, 8.226, 14.418], [3.634, 7.205, 21.169], [7.832, 3.846, 16.062], [4.749, 1.956, 21.448], [7.413, 0.203, 22.555], [0.868, 1.956, 22.937], [10.001, 1.955, 21.461], [2.163, 3.703, 22.559], [6.03, 0.174, 18.862], [1.98, 9.314, 18.27], [8.882, 7.207, 21.164], [6.113, 5.455, 22.926], [2.163, 7.204, 22.56], [6.16, 7.203, 20.967], [0.912, 7.207, 20.975], [4.592, 0.286, 17.402], [3.633, 0.207, 21.162], [5.474, 5.475, 19.178], [4.808, 8.908, 19.292], [2.167, 0.204, 22.56], [2.935, 6.986, 18.052], [6.16, 7.37, 18.719], [5.681, 3.926, 11.496], [10.129, 2.023, 19.318], [5.004, 2.01, 19.376], [0.865, 5.458, 22.927], [8.241, 4.084, 18.49], [8.555, 5.457, 22.978], [4.746, 5.454, 21.451], [0.705, 6.244, 14.105], [6.117, 1.957, 22.922], [7.359, 9.126, 18.858], [0.163, 5.472, 19.136], [9.247, 5.412, 17.218], [1.702, 5.24, 15.464], [8.886, 0.204, 21.169], [0.911, 0.203, 20.98], [6.16, 0.203, 20.969], [3.752, 2.241, 17.477], [9.997, 5.457, 21.454], [5.438, 9.86, 14.331], [6.822, 7.427, 14.276], [9.604, 5.433, 15.224], [7.923, 9.373, 15.922], [7.834, 6.803, 17.74], [6.33, 2.753, 12.544], [6.057, 3.985, 15.467], [6.319, 5.148, 10.518], [8.988, 10.428, 14.611], [5.757, 2.695, 14.297], [4.082, 1.297, 14.181], [7.714, 10.12, 13.226], [8.88, 8.735, 17.621], [7.413, 6.468, 11.84], [8.736, 3.92, 14.211], [9.837, 0.261, 17.305], [5.606, 1.149, 12.442], [9.037, 1.819, 15.142], [6.376, 8.681, 15.346], [6.971, 4.848, 13.84]]}, "structure_after_r2SCAN": {"cell_angstrom": [10.5, 10.5, 28.0], "elements": "O O O O Si O Si O O O O O Si O O Si Si Si O Si Si O O O Si O Si O O Si O O O Si O O O O O Si Si O O Si O O O O O Si Si O O O O O O Si Si O Si O O O Si Si O O Si O O Si O O Hf Hf O O O O O O O O O Hf Hf O Hf O Hf Hf Hf Hf O O Hf O Hf O O O O O O O O Hf Hf O Hf Hf Hf O O O Hf O O O O O O Hf O Hf O O O O O O Hf Hf O O O Hf O O O O Hf Hf O O O O O Al Al Al Sc O Sc O Sc O Sc O O O Al O", "tags": "10110000110111101011100100001110110111110001000101110100000011100101001011211212112221121211122221221211121222221122222121121111121221211112221211111111111111111111", "positions_angstrom": [[3.226, 7.081, 10.572], [8.443, 6.073, 7.559], [7.669, 4.675, 9.648], [4.341, 8.87, 9.141], [9.724, 2.888, 8.04], [2.887, 0.908, 7.745], [4.263, 3.494, 6.712], [10.034, 6.24, 5.549], [0.692, 9.188, 9.906], [9.249, 0.29, 11.119], [4.219, 4.968, 6.046], [9.458, 6.546, 10.016], [3.438, 1.786, 9.013], [5.592, 6.562, 9.593], [2.229, 6.311, 12.822], [7.697, 0.242, 5.57], [9.212, 1.944, 10.979], [8.454, 5.959, 5.926], [5.407, 9.491, 11.531], [1.599, 1.62, 11.626], [6.458, 6.61, 13.103], [3.634, 6.554, 7.907], [2.22, 6.694, 5.743], [2.127, 2.219, 18.32], [1.938, 1.7, 6.658], [7.77, 4.581, 5.336], [6.352, 8.117, 5.83], [4.83, 7.526, 5.685], [9.759, 8.326, 11.94], [5.212, 9.951, 9.963], [8.082, 2.64, 11.965], [3.028, 2.708, 5.956], [8.909, 8.825, 8.726], [8.876, 5.438, 8.962], [8.655, 2.882, 6.853], [9.168, 2.081, 9.358], [4.938, 6.695, 12.576], [2.592, 2.004, 12.793], [1.098, 10.543, 12.007], [5.999, 10.427, 12.718], [7.491, 9.409, 8.213], [9.236, 10.458, 5.126], [0.541, 7.594, 7.644], [2.528, 9.021, 14.247], [6.641, 9.567, 5.098], [3.904, 3.24, 8.305], [10.012, 4.357, 8.675], [6.747, 9.951, 9.501], [6.643, 8.289, 7.412], [4.198, 7.244, 9.269], [9.087, 6.851, 11.541], [3.187, 8.692, 12.804], [7.672, 0.173, 7.204], [2.868, 10.41, 15.045], [0.144, 10.117, 7.411], [0.609, 8.67, 5.243], [5.844, 3.1, 6.542], [0.024, 8.908, 8.492], [0.727, 7.261, 6.043], [7.322, 1.73, 5.018], [10.428, 9.691, 11.246], [0.157, 2.428, 11.604], [2.272, 1.864, 10.153], [1.306, 0.767, 5.486], [0.179, 10.134, 5.781], [3.423, 7.173, 12.171], [0.671, 2.4, 7.459], [9.741, 5.792, 12.594], [3.73, 6.478, 6.31], [7.495, 7.1, 5.284], [4.645, 0.937, 9.674], [7.357, 3.101, 5.924], [5.585, 8.586, 16.64], [4.952, 5.71, 15.332], [7.504, 7.737, 22.272], [1.128, 4.072, 18.552], [3.262, 2.761, 15.452], [8.651, 2.488, 22.7], [2.876, 4.627, 17.727], [8.978, 4.239, 20.887], [7.403, 2.119, 18.002], [10.441, 7.797, 17.022], [3.401, 5.984, 22.698], [1.004, 4.235, 20.695], [0.965, 9.487, 22.653], [0.727, 0.778, 18.542], [8.972, 2.723, 16.883], [8.653, 9.486, 22.701], [6.452, 4.155, 18.578], [6.252, 4.24, 20.688], [3.328, 6.11, 16.273], [3.689, 9.464, 16.845], [1.201, 7.926, 18.533], [7.504, 4.238, 22.274], [3.407, 9.491, 22.697], [6.211, 9.489, 22.642], [4.843, 9.49, 21.167], [3.261, 8.045, 15.367], [10.095, 9.488, 21.178], [3.406, 2.488, 22.696], [5.484, 3.82, 16.888], [3.723, 4.238, 20.88], [10.29, 9.45, 19.086], [10.484, 4.085, 16.938], [0.944, 8.615, 14.249], [3.727, 7.738, 20.887], [7.837, 4.18, 15.848], [4.843, 2.49, 21.167], [7.507, 0.736, 22.274], [0.962, 2.489, 22.655], [10.094, 2.489, 21.179], [2.256, 4.236, 22.277], [6.103, 0.704, 18.574], [2.049, 9.837, 17.966], [8.976, 7.741, 20.882], [6.206, 5.989, 22.644], [2.256, 7.738, 22.278], [6.253, 7.736, 20.686], [1.006, 7.741, 20.694], [4.674, 0.791, 17.096], [3.726, 0.74, 20.88], [5.532, 5.998, 18.912], [4.888, 9.449, 19.024], [2.261, 0.737, 22.279], [3.03, 7.507, 17.818], [6.25, 7.887, 18.468], [5.621, 4.141, 11.448], [10.199, 2.535, 19.06], [5.072, 2.517, 19.11], [0.959, 5.992, 22.646], [8.299, 4.656, 18.271], [8.649, 5.99, 22.697], [4.84, 5.987, 21.169], [0.658, 6.646, 13.959], [6.21, 2.491, 22.641], [7.433, 9.669, 18.583], [0.245, 5.998, 18.868], [9.348, 5.949, 17.043], [1.637, 5.804, 15.424], [8.979, 0.738, 20.888], [1.005, 0.737, 20.698], [6.254, 0.737, 20.688], [3.797, 2.74, 17.234], [10.09, 5.991, 21.173], [5.381, 10.119, 14.219], [6.897, 7.76, 14.094], [9.545, 5.903, 15.06], [8.002, 9.819, 15.647], [7.924, 7.34, 17.516], [6.287, 2.903, 12.397], [6.071, 4.352, 15.193], [6.314, 5.301, 10.451], [8.957, 10.903, 14.257], [5.797, 2.948, 14.153], [4.012, 1.629, 14.054], [7.58, 10.447, 13.036], [8.965, 9.266, 17.352], [7.425, 6.697, 11.704], [8.776, 4.308, 14.011], [9.892, 0.755, 17.053], [5.417, 1.37, 12.312], [9.136, 2.271, 14.853], [6.472, 9.041, 15.138], [6.979, 5.172, 13.693]]}, "run_times": ["melt and quench of 2 cells with the learned potential PET-MAD, 64 runs (164 atoms): 2,060 to 5,225 s each on 4 vCPUs (AMD EPYC, Intel Xeon).", "r²SCAN relaxation, 128 runs (164 atoms): 98 to 963 s each on 16 vCPUs (AMD EPYC, Intel Xeon).", "HSE06 single point, 4 runs (164 atoms): 377 to 1,376 s each on 16 vCPUs (AMD EPYC, Intel Xeon)."]}